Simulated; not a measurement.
{"formula": "Mg3MnRh3", "space_group": "R-3m", "property": "orbital make-up of the electronic states", "method": {"name": "r²SCAN, with Löwdin's projections of the states", "program": "our DFT code", "known_error": "In our tests on 61 crystals, our DFT code and VASP agreed within 0.05 eV on a centre and 1 point on a share nine times in ten, but another choice of orbitals often changes a share by 10 to 60% of itself, and typically moves a centre by 0.1 eV, or by 0.3 for an early metal's d and 0.7 for a metal's p."}, "notes": ["Our DFT code projects the states on free atoms' orbitals, made orthogonal by Löwdin's method, and our own script averages over energy, so counts and shares are approximate.", "A shell's centre is the mean energy of the middle 80% of its filled states, over all its element's atoms, and its marks are the means around their 10% and 90% points. Its count includes its share of the bonds, so a formally empty shell has one too.", "Energies are from the Fermi level, and states are counted down to −12 eV. A shell may have gaps between its marks, so its centre is a mean and needn't be a level. Weight in a distant band can pull a mark far out, and the centre too.", "Densities of states are of both spins, and are converged to about 5%, except beside narrow peaks and in dips. Those at the Fermi level are averaged over about 0.1 eV, so beside a steep edge they take in its tail.", "The remaining notes are on the crystal's structure and ground state.", "r²SCAN can give a metal moments that are too large, or that the real one lacks, and can choose the wrong order."], "caution": "Some of these results are doubtful; see the notes after them.", "structure": {"cell": {"a": 8.616, "c": 5.353}, "sites": [["Mg", "9d", 0.5, 0, 0.5], ["Mn", "3b", 0, 0, 0.5], ["Rh", "9e", 0.5, 0, 0]], "relaxed_in": "r²SCAN", "starting_structure": "a calculated one from the Alexandria database"}, "values": {"filled_shells": {"Mn 3d": {"electrons_per_atom": 5.4, "centre_eV": -2.97, "lower_mark_eV": -4.2, "upper_mark_eV": -1.1}, "Rh 4d": {"electrons_per_atom": 8.9, "centre_eV": -1.99, "lower_mark_eV": -3.6, "upper_mark_eV": -0.8}}, "states_at_the_fermi_level_per_eV_per_atom": 0.41, "mean_states_per_eV_per_atom_in_ranges_from_the_fermi_level": {"−1.5 to 0 eV": 1.22, "−0.3 to 0 eV": 0.43, "0 to 0.3 eV": 0.38, "0 to 1.5 eV": 0.33}, "shares_at_the_fermi_level_percent": {"Rh 4d": 50, "Mn 3d": 10, "the rest": 40}, "states_at_the_fermi_level_per_eV_per_atom_of_its_element": {"Mn 3d": 0.29, "Rh 4d": 0.48}}, "ground_state": {"method": "r²SCAN", "program": "our DFT code", "energy_above_hull_meV_per_atom": 51, "magnetic_order": "antiferromagnetic"}, "notes_on_the_results": {"notes": ["Within 1.5 eV of the Fermi level the density of states, per eV and atom and averaged over about 0.1 eV, is highest (2.18) at −1.10 eV. It stays above half of that from −2.73 to −0.78 eV, which reaches beyond those 1.5 eV. Within 1.5 eV of the Fermi level it is lowest (0.19) at +0.85 eV.", "The rest of the states lies in shells that aren't named, such as most elements' outer s, or in no orbital, as between the atoms. At the Fermi level it is so large that the named shells are a poor description. Most metals' empty p shells aren't projected on, so their neighbours' counts and shares take in part of that weight.", "The remaining notes are on the crystal's structure and ground state.", "A non-collinear magnetic order, of which none was calculated, is likely to be lower."]}, "run_times": {"this_property": ["Our DFT code, r²SCAN single point with density of states (14 atoms, 196 k-points, 1,352-point k-mesh for the density of states, spin-polarised): 57 s on 16 vCPUs (AMD EPYC)."]}}